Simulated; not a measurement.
{"formula": "RaCoF4", "space_group": "P2_1", "property": "magnetic ground state among collinear orders", "method": {"name": "r²SCAN+U (U = 2.3 eV on Co)", "program": "dft", "known_error": "On oxides and halides with a U in our tests, it told rightly whether a magnet has a net moment or is an antiferromagnet in 158 of 184, missed measured ordered moments by 0.3 μB on average, and gave an order to 10 of 11 that really have none."}, "notes": ["The moments are spins alone, and a site's is that within a sphere whose radius is about 0.4 of its atom's shortest bond.", "A label such as F2 counts that element's sites, in the structure's order.", "The values with spin–orbit coupling rest on a further run, with no atom moved and the spins started along c. All the others leave it out.", "Nearly all the compounds of Ra from which the hull is built are copies of like elements' compounds, so a missing competing phase is likelier than usual.", "In our tests on five chlorides and bromides, the gap in r²SCAN with a U was up to 1.5 eV too narrow. We have tested no fluoride, whose gap may be several eV too narrow.", "With a U, an order of the d orbitals can distort a crystal far more than it really does."], "caution": "Some of these results are doubtful; see the notes after them.", "values": {"magnetic_order": "antiferromagnetic", "kind_of_order_is_decided_in_this_method": true, "net_moment_μB_per_formula_unit": 0.0, "site_moments_μB": {"Co": [2.6, -2.6], "F2": [0.03, -0.03], "F3": [0.03, -0.03]}, "with_spin_orbit": {"sizes_of_spin_moments_μB": {"Co": 2.6}}, "without_it_on_the_same_k_points": {"sizes_of_spin_moments_μB": {"Co": 2.6}}, "list_of_orders": [{"order": "the ground state's order (spins opposed in all of the Co–Co pairs at 3.98 Å, all at 4.30 Å, none at 5.86 Å, all at 5.89 Å and none at 5.93 Å)", "energy_meV_per_magnetic_atom": -22}, {"order": "spins opposed in all of the Co–Co pairs at 3.98 Å, all at 4.30 Å, none at 5.86 Å, none at 5.89 Å and all at 5.93 Å", "energy_meV_per_magnetic_atom": -22}, {"order": "spins opposed in half of the Co–Co pairs at 3.98 Å, all at 4.30 Å, half at 5.86 Å, half at 5.89 Å and half at 5.93 Å", "energy_meV_per_magnetic_atom": -17.1}, {"order": "spins opposed in all of the Co–Co pairs at 3.98 Å, none at 4.30 Å, all at 5.86 Å, none at 5.89 Å and none at 5.93 Å", "energy_meV_per_magnetic_atom": -11.5}, {"order": "parallel spins", "energy_meV_per_magnetic_atom": 0}]}, "structure": {"cell": {"a": 4.298, "b": 5.945, "c": 7.575, "beta": 106.16}, "sites": [["Ra", "2a", 0.1394, 0, 0.2811], ["Co", "2a", 0.4118, 0.0271, 0.8184], ["F", "2a", 0.0784, 0.5298, 0.1561], ["F", "2a", 0.3016, 0.2382, 0.6063], ["F", "2a", 0.3266, 0.7652, 0.6512], ["F", "2a", 0.4816, 0.3259, 0.9597]], "relaxed_in": "r²SCAN+U (U = 2.3 eV on Co)", "starting_structure": "a guess, made by putting other elements into another crystal's structure, with its cell estimated from like compounds, by learned potentials and a fit to DFT's volumes"}, "ground_state": {"method": "r²SCAN+U", "program": "dft", "energy_above_hull_meV_per_atom": 0}, "notes_on_the_results": {"notes": ["By their coarse meshes of k-points, the list's energies can be several meV off.", "The crystal's structure is within 0.1 Å of space group Cmc2_1.", "The crystal's relaxation began in space group Cmc2_1 with 12 atoms in the primitive cell, and didn't keep that symmetry.", "Spins are opposed in all of the Co–Co pairs at 3.98 Å and in all at 4.30 Å. The spins form alternating (102) layers, 2.4 Å apart. The pairs that F bridges at over 140° are Co–F–Co at 3.98 Å (157°) and 4.30 Å (170°), all opposed.", "This is the lowest state found from 11 collinear starts. The list's distances and energies, per Co, are from rougher runs with fewer k-points, on the structure relaxed from parallel spins. With the full k-points, and relaxed only where that promised a gain, this state lies 22 meV per Co below parallel spins. Relaxing this order promised next to no gain, so its structure is the one to which the parallel start relaxed. The list leaves out further states, from −11.5 up.", "The electrons with a U may settle in several states, and this is the lowest that a search found in this cell. The orbitals with a U have less symmetry than the starting structure, and the atoms were free to follow. A run that starts from free atoms' orbitals, with high parallel spins, ends instead in another insulating state. Before DFT's relaxation, which may have begun from a structure that a learned potential had relaxed, that lies 8 meV per atom above the lowest state that a search of the orbitals finds."]}}